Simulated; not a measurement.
{"formula": "Zr2Ru5InSi2", "space_group": "P4/mbm", "property": "electric field gradients and quadrupole couplings", "method": {"name": "r²SCAN", "program": "dft", "known_error": "In our tests on 74 crystals, 83 quadrupole couplings of various elements lay typically 10% from the measured ones, and within 25% four times in five, though small ones can be far off."}, "notes": ["The gradients are for atoms at rest. Vzz is the tensor's principal value of largest size. A coupling is the size of eQVzz/h, for the isotope's tabulated quadrupole moment Q (Stone, IAEA, INDC(NDS)-0833, 2021). A site's number counts its element's sites in the structure's order.", "Spin–orbit coupling is left out, which can move the gradients at and beside In. In our tests it moved some heavy elements' by next to nothing, and Bi's in Bi₂Se₃ by over half."], "caution": "Some of these results are doubtful; see the notes after them.", "structure": {"cell": {"a": 9.79, "c": 3.262}, "sites": [["Zr", "4g", 0.1745, 0.6745, 0], ["Ru", "2c", 0, 0.5, 0.5], ["Ru", "8j", 0.069, 0.2143, 0.5], ["In", "2a", 0, 0, 0], ["Si", "4g", 0.3748, 0.8748, 0]], "relaxed_in": "r²SCAN", "starting_structure": "a calculated one from the Alexandria database"}, "values": {"sites": {"Zr": {"Vzz_1e21_V_per_m2": -4.47, "asymmetry": 0.22, "isotope": "91Zr", "quadrupole_coupling_size_MHz": 19.0, "highest_NQR_line_MHz": 5.65}, "Ru1": {"Vzz_1e21_V_per_m2": 11.7, "asymmetry": 0.4, "isotope": "101Ru", "quadrupole_coupling_size_MHz": 130, "highest_NQR_line_MHz": 37.8}, "Ru2": {"Vzz_1e21_V_per_m2": 6.04, "asymmetry": 0.66, "isotope": "101Ru", "quadrupole_coupling_size_MHz": 67.2, "highest_NQR_line_MHz": 18.8}, "In": {"Vzz_1e21_V_per_m2": 5.43, "asymmetry": 0.0, "Vzz_axis": "along c", "isotope": "115In", "quadrupole_coupling_size_MHz": 101, "highest_NQR_line_MHz": 16.9}, "Si": {"Vzz_1e21_V_per_m2": 1.2, "asymmetry": 0.51}}}, "ground_state": {"method": "r²SCAN", "program": "dft", "energy_above_hull_meV_per_atom": 0, "magnetic_order": "none"}, "notes_on_the_results": {"notes": ["By Löwdin's projections, In's p orbital along the axis of Vzz holds 0.69 electrons, and the two across it 0.84 each on average. These counts move charge from anions to cations, so they compare only between sites with like neighbours, and to about 0.03 electron. In our tests an imbalance of under 0.2 electron followed the gradient poorly.", "At Zr, Ru1, Ru2 and Si, a coarser mesh of k-points may change the gradient by up to a quarter, or by 0.04 × 10²¹ V/m² where it is small."]}, "run_times": {"this_property": ["r²SCAN single point with electric field gradients, 2 runs (20 atoms): 13 s (288 k-points) and 23 s (600 k-points) on 16 vCPUs.", "r²SCAN single point (20 atoms, 288 k-points): 15 s on 16 vCPUs (AMD EPYC).", "Together these used 14 vCPU-minutes."]}}